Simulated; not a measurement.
{"formula": "BaMg(CO3)2", "space_group": "R-3c", "property": "dielectric response", "method": {"name": "r²SCAN perturbation theory, at 0 K", "program": "dft", "known_error": "In our tests against measurements, in r²SCAN, electronic permittivities of main-group and closed-shell compounds were typically 4% too high (65 crystals), and static ones under 20 were 4% off (85, mostly measured at room temperature)."}, "notes": ["The indices and the reflectance, at normal incidence, hold well below the gap and above the vibrations, and the polarisability is by Clausius and Mossotti's relation. A single permittivity is a mean over directions, and the single index and the reflectance follow from the mean electronic permittivity. The principal indices are listed lowest first, and the birefringence is their spread.", "Tensors have x along a and y in the plane of a and b, and a Born tensor is that of the atom at its site's listed position, with a row for each direction of the field.", "The listed frequencies are harmonic, at Γ and transverse, with each degenerate set given once. Stability away from Γ wasn't calculated.", "The remaining notes are on the crystal's structure and ground state.", "The gap in r²SCAN is typically 20 to 30% too narrow, by our tests."], "values": {"static_permittivity": 10.3, "electronic_permittivity": 2.69, "ionic_permittivity": 7.65, "refractive_index": 1.64, "principal_refractive_indices": [1.525, 1.696, 1.696], "birefringence": 0.171, "reflectance_below_the_gap": 0.059, "electronic_polarisability_Å3_per_formula_unit": 10.5, "static_permittivity_tensor": [[8.63, 0, 0], [0, 8.63, 0], [0, 0, 13.8]], "electronic_permittivity_tensor": [[2.88, 0, 0], [0, 2.88, 0], [0, 0, 2.33]], "born_charges_e": [{"site": "Ba", "mean": 2.64, "tensor": [[2.71, 0, 0], [0, 2.71, 0], [0, 0, 2.5]]}, {"site": "Mg", "mean": 2.37, "tensor": [[2.46, -0.11, 0], [0.11, 2.46, 0], [0, 0, 2.2]]}, {"site": "C", "mean": 2.14, "tensor": [[3.06, 0.06, 0], [-0.06, 3.06, 0], [0, 0, 0.3]]}, {"site": "O", "mean": -1.55, "tensor": [[-1.97, -0.55, 0.04], [-0.61, -1.79, -0.1], [0.12, -0.03, -0.89]]}], "infrared_active_frequencies_cm-1": [56, 78, 122, 196, 205, 247, 344, 351, 363, 700, 702, 867, 1125, 1447, 1472], "permittivity_that_each_adds": [3.3, 0.04, 1.92, 0.2, 0.43, 0.0, 1.0, 0.1, 0.29, 0.01, 0.0, 0.02, 0.0, 0.33, 0.01], "other_optical_frequencies_cm-1": [35, 45, 95, 107, 116, 121, 123, 186, 244, 273, 300, 301, 430, 700, 701, 874, 878, 878, 1126, 1126, 1126, 1430, 1453], "highest_polar_longitudinal_frequency_cm-1": 1575}, "measured": ["Measured: refractive index 1.519 (at 589 nm, along c, 298 K, immersion)."], "structure": {"cell": {"a": 5.025, "c": 33.489}, "sites": [["Ba", "6a", 0, 0, 0.25], ["Mg", "6b", 0, 0, 0], ["C", "12c", 0, 0, 0.1306], ["O", "36f", 0.0418, 0.4821, 0.2962]], "relaxed_in": "r²SCAN", "starting_structure": "a calculated one from the Materials Project"}, "ground_state": {"method": "r²SCAN", "program": "dft", "energy_above_hull_meV_per_atom": 1, "magnetic_order": "none"}, "notes_on_the_results": {"notes": ["Of the 7.65 that the ions add to the mean permittivity, 3.30 comes from the vibration at 56 cm⁻¹ (kinetic energy 66% O and 29% Ba), 1.92 from that at 122 cm⁻¹ (50% Ba and 35% O) and 1.00 from that at 344 cm⁻¹ (71% Mg and 28% O). The polar vibrations' mean frequency, weighted by what each adds and taken over inverse squares, is 79 cm⁻¹.", "The lowest optical vibration's kinetic energy is 50% O and 43% Ba, and the highest one's 73% C and 27% O.", "The structure's symmetry forbids piezoelectricity.", "The remaining notes are on the crystal's structure and ground state.", "The crystal's relaxation began in space group C2/c with 20 atoms in the primitive cell, and ended within 0.03 Å of the higher symmetry of space group R-3c."]}, "run_times": {"this_property": ["r²SCAN DFPT Γ-point phonons, permittivity and Born charges with their ground state (20 atoms, 36 k-points, further k-points of its own for the field's response): 33 s on 16 vCPUs (AMD EPYC)."]}}